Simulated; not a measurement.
{"formula": "PdSnSe", "space_group": "Pca2_1", "property": "band gap", "method": {"name": "HSE06, without phonons or spin–orbit coupling, but for the values that name the coupling", "program": "dft", "known_error": "In our tests HSE06 closed several narrow gaps, of up to 0.3 eV, and an optical one of 0.75 eV. A zero can also be false where the real crystal has a lower symmetry."}, "notes": ["The calculation keeps the crystal's symmetry, so it could miss a gap that needs orbitals or charges to order, or atoms to pair."], "caution": "The crystal's structure or ground state is in some doubt; see the notes after the results.", "structure": {"cell": {"a": 6.337, "b": 6.347, "c": 6.303}, "sites": [["Pd", "4a", 0.0003, 0.2438, 0], ["Sn", "4a", 0.118, 0.6292, 0.1172], ["Se", "4a", 0.1255, 0.1298, 0.3757]], "relaxed_in": "r²SCAN", "starting_structure": "a calculated one from the Alexandria database"}, "values": {"band_gap_eV": 0.0, "band_gap_with_spin_orbit_eV": 0.0}, "ground_state": {"method": "r²SCAN", "program": "dft", "energy_above_hull_meV_per_atom": 0, "band_gap_eV": 0.0, "band_gap_with_spin_orbit_eV": 0.0, "magnetic_order": "none"}, "notes_on_the_results": {"notes": ["The bands touch, cross or nearly do, so any gap is under 0.05 eV.", "The band edges aren't followed once the gap has closed, so how far the bands overlap or have crossed is unknown.", "When HSE06 is made self-consistent with spin–orbit coupling, any gap is still under 0.05 eV.", "The remaining notes are on the crystal's structure and ground state.", "The ground state's bands, in r²SCAN, touch or overlap only slightly, and that functional can close a real gap."]}, "run_times": {"this_property": ["HSE06 single point with band energies (12 atoms, 54 k-points, bands at 10 k-points): 31 s on 16 vCPUs (AMD EPYC).", "HSE06 single point (12 atoms, 54 k-points): 28 s on 16 vCPUs (AMD EPYC).", "HSE06+SOC single point with band energies (12 atoms, 54 k-points, bands at 3 k-points): 4.4 min on 32 vCPUs (AMD EPYC).", "Together these used 2.6 vCPU-hours."]}}